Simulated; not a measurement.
{"subject": "Diffusion of Ag in place of Si, with one Si vacancy, along the (211) twin boundary of MoSi2 (C11b)", "series": ["Vacancies, alone or with a guest, diffusing along the (211) twin boundary of MoSi2 (C11b), in which the moving element changes", "Diffusion of Ag in place of Si, with one Si vacancy, along grain boundaries of MoSi2 (C11b), in which the boundary changes"], "method": "Plane-wave PAW r²SCAN, at a cutoff of 450 eV, with no spin–orbit coupling, zero-point energy, tunnelling or entropy. The periodic cell has 162 sites and one defect, 8.4 Å from its images. Its size is fixed, as are the atoms at its second boundary, 12.9 Å away. The perfect crystal's cell has 81 sites, and meshes that are about as dense. The perfect crystal's lowest form was also relaxed in r²SCAN in a cell of 432 sites. That changes its lowest energy by -0.69 eV in r²SCAN, -0.64 eV in PBEsol and -0.64 eV in RPBE, and the segregation energies count from there. The perfect crystal's barriers are still the smaller cell's. A learned potential proposed the defect's forms and the hops between them, some of several atoms at once, within about 4.5 Å of the boundary. An optimiser of ours then relaxed on r²SCAN's forces the forms that might be lowest, and the forms and saddles of the lowest routes, aiming at 0.03 eV/Å, on 4 k-points and with a Gaussian smearing of 0.25 eV. Those runs had no spin. It passed by those of the host's hops that the potential, corrected by the case's DFT results, put about 0.3 eV or more under their route's top. Hops in which atoms pass from site to site in a ring round the cell, or that take an antisite about half its width from the rest of the defect, were left out. Each relaxed hop was traced from end to end, in steps that move no atom by more than about 1 Å, so a short one may have no points but its ends and its top. No frequencies were calculated. Each energy is a single point on 27 k-points, with a search for lower electronic states, extrapolated from a smearing of 0.15 eV. There the program solves a few k-points and interpolates to the rest, and the search's trials take a coarser mesh. The other methods are such single points on r²SCAN's deciding structures, on 27 k-points, scaled to their own volume of MoSi2: PBEsol (330 eV, lengths × 0.9978) and RPBE (330 eV, lengths × 1.0101). Lengths, charges and moments are r²SCAN's. A route is a chain of hops that carries Ag on without end, at least partly along the named direction, and its migration barrier is its highest point over that defect's lowest form. A guest and its vacancy or extra atom travel together, within about half the cell's width, so routes on which they part are left out. Of the host's atoms only Si was sent from site to site, so forms and routes with antisites weren't sought, though any that turned up count. They could raise or lower the barrier. Each migration barrier counts from the lowest state in its own cell, so where the boundary binds the mover it can have a higher one than the crystal and still carry more.", "known_errors": "In random cases without a gap, a second search, twice as hard and on another potential, changed the easiest direction's value by 0.03 eV on average (2% of the mean value), and by over 0.1 eV in 4 of 32, and the other direction's by 0.02 eV on average (1% of the mean value), and by over 0.1 eV in 3 of 32. In tests, mostly of metals' grain boundaries, a new search in a cell of about twice the area changed the easiest direction's value by 0.15 eV on average (8% of the mean value), and by over 0.1 eV in 7 of 12, and the other direction's by 0.13 eV on average (6% of the mean value), and by over 0.1 eV in 3 of 11. One ordered boundary or interface at 0 K isn't a real one, which is more disordered and has many routes. In MoSi2 and WSi2 a defect's energy can converge slowly with the cell's size. So a weak binding's sign may differ at a lower coverage. ", "lab_check": "Too few measurements could be compared to pass or fail our migration barriers in conducting compounds. The mean error of r²SCAN was 1.56 eV for 3 loosely measured activation energies of guests in films of TiN (205% of their size, with all of ours too high). Such measurements disagree widely, and a film may have open gaps between its grains.", "clean_boundary": {"method": "r²SCAN", "crystal": "C11b", "disorientation_deg": 42.11, "energy_J_m2": 1.551, "excess_volume_A": 0.22, "work_of_separation_J_m2": 3.24, "roomiest_hole_radius_A": 2.23, "roomiest_hole_radius_in_the_bulk_A": 1.73, "repeat_in_coincidence_cells": 1, "found_by": "A search of 886 trials on interatomic potentials, ranked by the learned PET-MAD, varied the grains' slide, the boundary's number of atoms and its repeat, at the crystal's composition. r²SCAN relaxed the lowest candidates, and this is the lowest of those that ended soundly, or the simplest that ties with it."}, "in_the_perfect_crystal": [{"defect": "Ag in place of Si, with one Si vacancy", "searched": {"PET-MAD": {"starts": 42, "forms": 11, "paths": 15}, "r²SCAN": {"forms": 2, "paths": 2}}, "forms": [{"form": "A", "Ag": {"neighbours_A": {"Si": [2.54, 2.54, 2.7, 2.71, 3.01, 3.01], "Mo": [2.65, 2.66, 2.77, 2.77, 2.91]}, "next_atom_beyond_those_A": 3.32, "Voronoi_volume_A3": 15.9, "from_the_nearest_Si_site_A": 0.26, "Bader_charge_e": -0.29}, "emptiest_Si_site_before_it_was_emptied": {"neighbours_A": {"Si": [2.58, 2.63, 2.63, 2.63, 2.63, 3.2, 3.2, 3.2, 3.2], "Mo": [2.6, 2.6, 2.6, 2.6, 2.62]}, "next_atom_beyond_those_A": 4.11, "Voronoi_volume_A3": 13.4}, "nearest_atom_to_that_site_now_A": 2.37, "Ag_to_that_A": 2.37, "over_the_lowest_form_eV": {"r²SCAN": 0.0}}, {"form": "B", "Ag": {"neighbours_A": {"Si": [2.57, 2.57, 2.58, 2.66, 2.66], "Mo": [2.69, 2.7, 2.7, 2.78, 2.78]}, "next_atom_beyond_those_A": 3.19, "Voronoi_volume_A3": 14.4, "from_the_nearest_Si_site_A": 0.13, "Bader_charge_e": -0.39}, "emptiest_Si_site_before_it_was_emptied": {"neighbours_A": {"Si": [2.58, 2.63, 2.63, 2.63, 2.63, 3.2, 3.2, 3.2, 3.2], "Mo": [2.6, 2.6, 2.6, 2.6, 2.62]}, "next_atom_beyond_those_A": 4.11, "Voronoi_volume_A3": 13.4}, "nearest_atom_to_that_site_now_A": 2.47, "Ag_to_that_A": 3.08, "over_the_lowest_form_eV": {"r²SCAN": 0.51}}], "main_hops": [{"hop": 1, "between_forms": ["A", "A"], "atoms_that_move_A": [["Ag", 2.12]], "Ag_at_the_top": {"neighbours_A": {"Mo": [2.55, 2.56, 2.94, 2.94], "Si": [2.55, 2.55, 2.74, 2.74, 3.03, 3.08]}, "next_atom_beyond_those_A": 3.49, "Voronoi_volume_A3": 16.9, "Bader_charge_e": -0.22}, "top_over_its_two_ends_eV": {"r²SCAN": [0.09, 0.09]}, "top_over_the_lowest_form_eV": {"r²SCAN": 0.09}}, {"hop": 2, "between_forms": ["A", "B"], "atoms_that_move_A": [["Si", 2.6]], "Si_at_the_top": {"neighbours_A": {"Mo": [2.38, 2.46, 2.85], "Si": [2.48, 2.61, 2.81], "Ag": [2.57]}, "next_atom_beyond_those_A": 3.07, "Voronoi_volume_A3": 16.4, "Bader_charge_e": 0.07}, "top_over_its_two_ends_eV": {"r²SCAN": [0.91, 0.39]}, "top_over_the_lowest_form_eV": {"r²SCAN": 0.91}}], "lowest_route_in_any_direction": {"hops_in_a_repeat": 10, "repeat_A": 4.53, "highest_hop": 2}}], "at_the_boundary": [{"defect": "Ag in place of Si, with one Si vacancy", "searched": {"PET-MAD": {"starts": 169, "forms": 142, "paths": 122}, "r²SCAN": {"forms": 10, "paths": 8, "further_tops_looked_at": 3}}, "forms": [{"form": "A", "Ag": {"height_A": 0.02, "neighbours_A": {"Si": [2.54, 2.59, 2.85, 2.88, 2.89], "Mo": [2.87, 2.89, 2.9, 2.96, 2.96]}, "next_atom_beyond_those_A": 3.52, "Voronoi_volume_A3": 18.0, "from_the_nearest_Si_site_A": 1.26, "Bader_charge_e": -0.17, "moment_muB": 0.04}, "emptiest_Si_site_before_it_was_emptied": {"height_A": 1.23, "neighbours_A": {"Si": [2.45, 2.5, 2.61, 2.68, 2.73], "Mo": [2.47, 2.61, 2.61, 2.67]}, "next_atom_beyond_those_A": 3.04, "Voronoi_volume_A3": 13.9}, "nearest_atom_to_that_site_now_A": 1.29, "Ag_to_that_A": 1.29, "over_the_lowest_form_eV": {"r²SCAN": 0.0}}, {"form": "B", "Ag": {"height_A": 0.01, "neighbours_A": {"Si": [2.52, 2.65, 2.68, 2.69, 2.81, 3.13, 3.19], "Mo": [2.76, 2.76, 2.8, 2.84, 3.23, 3.24]}, "next_atom_beyond_those_A": 3.62, "Voronoi_volume_A3": 15.9, "from_the_nearest_Si_site_A": 0.05, "Bader_charge_e": -0.25}, "emptiest_Si_site_before_it_was_emptied": {"height_A": 2.45, "neighbours_A": {"Si": [2.57, 2.59, 2.65, 2.66, 2.77, 3.07, 3.18, 3.2, 3.22], "Mo": [2.58, 2.61, 2.62, 2.62, 2.74]}, "next_atom_beyond_those_A": 4.1, "Voronoi_volume_A3": 13.9}, "nearest_atom_to_that_site_now_A": 2.44, "Ag_to_that_A": 4.54, "over_the_lowest_form_eV": {"r²SCAN": 1.51}}, {"form": "C", "Ag": {"height_A": 0.03, "neighbours_A": {"Si": [2.59, 2.66, 2.68, 2.76, 2.77, 3.06, 3.17], "Mo": [2.76, 2.8, 2.81, 2.81, 3.18, 3.26]}, "next_atom_beyond_those_A": 3.64, "Voronoi_volume_A3": 16.0, "from_the_nearest_Si_site_A": 0.11, "Bader_charge_e": -0.23}, "emptiest_Si_site_before_it_was_emptied": {"height_A": 1.99, "neighbours_A": {"Si": [2.41, 2.57, 2.61, 2.62, 2.65], "Mo": [2.58, 2.59, 2.6, 2.64, 2.65]}, "next_atom_beyond_those_A": 3.22, "Voronoi_volume_A3": 13.3}, "nearest_atom_to_that_site_now_A": 1.91, "Ag_to_that_A": 3.67, "over_the_lowest_form_eV": {"r²SCAN": 1.72}}, {"form": "D", "Ag": {"height_A": 0.95, "neighbours_A": {"Si": [2.3, 2.72, 2.8, 2.83], "Mo": [2.62, 2.71, 2.75, 2.88]}, "next_atom_beyond_those_A": 3.15, "Voronoi_volume_A3": 17.3, "from_the_nearest_Si_site_A": 0.39, "Bader_charge_e": -0.43}, "emptiest_Si_site_before_it_was_emptied": {"height_A": 0.0, "neighbours_A": {"Si": [2.55, 2.68, 2.68, 2.73, 2.73], "Mo": [2.62, 2.62, 2.68, 2.77]}, "next_atom_beyond_those_A": 3.2, "Voronoi_volume_A3": 15.3}, "nearest_atom_to_that_site_now_A": 2.32, "Ag_to_that_A": 2.4, "over_the_lowest_form_eV": {"r²SCAN": 1.72}}], "main_hops": [{"hop": 1, "between_forms": ["A", "D"], "atoms_that_move_A": [["Si", 2.69], ["Ag", 1.05]], "Ag_at_the_top": {"height_A": 1.03, "neighbours_A": {"Si": [2.25, 2.58, 2.66, 2.67], "Mo": [2.64, 2.75, 2.77, 2.89]}, "next_atom_beyond_those_A": 3.03, "Voronoi_volume_A3": 15.7, "Bader_charge_e": -0.55}, "top_over_its_two_ends_eV": {"r²SCAN": [2.03, 0.31]}, "top_over_the_lowest_form_eV": {"r²SCAN": 2.03}}, {"hop": 2, "between_forms": ["one that isn't listed", "one that isn't listed"], "atoms_that_move_A": [["Si", 2.45]], "Si_at_the_top": {"height_A": 0.99, "neighbours_A": {"Si": [2.23], "Ag": [2.36], "Mo": [2.45, 2.51, 2.77, 2.82]}, "next_atom_beyond_those_A": 3.23, "Voronoi_volume_A3": 16.5}, "top_over_the_lowest_form_eV": {"r²SCAN": 2.3}}, {"hop": 3, "between_forms": ["one that isn't listed", "one that isn't listed"], "atoms_that_move_A": [["Si", 2.78]], "Si_at_the_top": {"height_A": 1.59, "neighbours_A": {"Si": [2.22], "Ag": [2.36], "Mo": [2.47, 2.5, 2.67]}, "next_atom_beyond_those_A": 2.89, "Voronoi_volume_A3": 16.5}, "top_over_the_lowest_form_eV": {"r²SCAN": 2.35}}, {"hop": 4, "between_forms": ["C", "B"], "atoms_that_move_A": [["Si", 2.27]], "Si_at_the_top": {"height_A": 2.16, "neighbours_A": {"Mo": [2.4, 2.42, 2.43, 2.45]}, "next_atom_beyond_those_A": 2.85, "Voronoi_volume_A3": 17.3, "Bader_charge_e": -0.07}, "top_over_its_two_ends_eV": {"r²SCAN": [0.66, 0.88]}, "top_over_the_lowest_form_eV": {"r²SCAN": 2.38}}], "lowest_route_along_[1-20]": {"hops_in_a_repeat": 9, "repeat_A": {"[1-20]": 2.15, "[21-5]": 3.97}, "highest_hop": 4, "migration_barrier_eV": {"r²SCAN": 2.38, "PBEsol": 2.3, "RPBE": 2.18}}, "lowest_route_along_[21-5]": {"hops_in_a_repeat": 9, "repeat_A": {"[1-20]": 2.15, "[21-5]": 3.97}, "highest_hop": 4, "migration_barrier_eV": {"r²SCAN": 2.38, "PBEsol": 2.3, "RPBE": 2.18}}}], "result": {"along [1-20]": {"migration_barrier_eV": {"r²SCAN": 2.38, "PBEsol": 2.3, "RPBE": 2.18}}, "along [21-5]": {"migration_barrier_eV": {"r²SCAN": 2.38, "PBEsol": 2.3, "RPBE": 2.18}}, "segregation_energy_eV_negative_if_bound": {"r²SCAN": -2.84, "PBEsol": -2.66, "RPBE": -2.47}, "log10_rates": {"about": "The common logarithm of (kT/h) exp(−E/kT), per second, with that migration barrier as E. The prefactor is assumed, and entropies and correlation are left out, so it may be off by a few powers of ten. It's for a defect that is already there.", "at_100_C": {"easiest direction": {"r²SCAN": -19.3, "PBEsol": -18.2, "RPBE": -16.6, "spread": 2.7}}, "at_400_C": {"easiest direction": {"r²SCAN": -4.7, "PBEsol": -4.1, "RPBE": -3.2, "spread": 1.5}}}}, "structures": {"of": "Ag in place of Si, with one Si vacancy, at the boundary, relaxed in r²SCAN", "cell_A": [[9.3072, 3.9741, 0.0], [-2.8638, 7.9482, 0.0], [0.0, 0.0, 25.7905]], "boundary_at_z_A": 12.9, "symbols": "Mo Mo Mo Mo Mo Mo Mo Mo Mo Si Si Si Si Si Si Si Si Si Si Si Si Si Si Si Si Si Si Mo Mo Mo Mo Mo Mo Mo Mo Mo Mo Mo Mo Mo Mo Mo Mo Mo Mo Mo Mo Mo Mo Mo Mo Mo Mo Mo Mo Mo Mo Mo Mo Mo Mo Mo Mo Mo Mo Mo Mo Mo Mo Mo Mo Mo Si Si Si Si Si Si Si Si Si Si Si Si Si Si Si Si Si Si Si Si Si Si Si Si Si Si Si Si Si Si Si Si Si Si Si Si Si Si Si Si Si Si Si Si Si Si Si Si Si Si Si Si Si Si Si Si Si Si Si Si Si Si Si Si Si Si Si Si Si Si Si Si Si Si Si Si Si Si Si Si Si Si Si Si Si Si Si Si Ag", "lowest_form_A": [[2.23, -1.09, 0.0], [6.46, -0.9, 1.56], [6.46, -0.9, 24.23], [4.38, 2.89, 0.0], [8.61, 3.08, 1.56], [8.61, 3.08, 24.23], [6.52, 6.86, 0.0], [10.75, 7.05, 1.56], [10.75, 7.05, 24.23], [2.42, 1.41, 0.0], [4.62, 0.12, 0.0], [4.27, -2.28, 1.23], [1.44, 0.48, 1.99], [1.44, 0.48, 23.8], [4.27, -2.28, 24.56], [4.56, 5.38, 0.0], [6.77, 4.1, 0.0], [6.42, 1.69, 1.23], [3.59, 4.45, 1.99], [3.59, 4.45, 23.8], [6.42, 1.69, 24.56], [6.71, 9.36, 0.0], [8.92, 8.07, 0.0], [8.56, 5.66, 1.23], [5.74, 8.43, 1.99], [5.74, 8.43, 23.8], [8.56, 5.66, 24.56], [3.58, -0.65, 2.95], [0.73, -0.4, 4.33], [5.03, -0.13, 5.76], [2.16, 0.13, 7.15], [6.47, 0.39, 8.58], [3.62, 0.62, 9.94], [0.66, 0.86, 11.35], [5.09, 1.05, 12.9], [0.64, 0.85, 14.45], [3.6, 0.63, 15.84], [6.45, 0.39, 17.22], [2.14, 0.13, 18.64], [5.01, -0.13, 20.03], [0.72, -0.4, 21.46], [3.57, -0.65, 22.84], [5.72, 3.32, 2.95], [2.87, 3.58, 4.34], [7.17, 3.84, 5.76], [4.31, 4.1, 7.16], [8.61, 4.36, 8.56], [5.77, 4.62, 9.95], [2.89, 4.9, 11.4], [7.09, 5.06, 12.9], [2.85, 4.92, 14.42], [5.73, 4.61, 15.8], [8.58, 4.36, 17.23], [4.29, 4.1, 18.62], [7.16, 3.84, 20.03], [2.86, 3.58, 21.45], [5.72, 3.32, 22.84], [7.87, 7.3, 2.94], [5.02, 7.55, 4.34], [9.32, 7.82, 5.76], [6.46, 8.07, 7.15], [10.76, 8.34, 8.57], [7.91, 8.58, 9.95], [5.04, 8.82, 11.33], [9.22, 9.05, 12.9], [5.02, 8.83, 14.46], [7.89, 8.58, 15.84], [10.73, 8.34, 17.22], [6.44, 8.07, 18.64], [9.31, 7.82, 20.04], [5.01, 7.55, 21.45], [7.87, 7.29, 22.84], [3.62, 1.92, 2.46], [5.71, 0.74, 3.44], [5.74, -1.79, 3.86], [2.87, 1.02, 4.85], [2.88, -1.52, 5.27], [5.03, -2.7, 6.24], [2.16, 2.7, 6.72], [4.31, 1.53, 7.68], [4.31, -1.0, 8.13], [1.47, 1.78, 9.11], [1.49, -0.73, 9.5], [3.58, -1.92, 10.48], [5.77, -0.49, 10.92], [4.7, -1.36, 12.89], [2.6, -0.08, 12.91], [3.56, 3.2, 16.21], [5.74, -0.48, 14.87], [3.55, -1.91, 15.32], [1.46, -0.73, 16.3], [1.44, 1.78, 16.68], [4.29, -1.0, 17.66], [4.29, 1.53, 18.12], [2.15, 2.7, 19.08], [5.01, -2.7, 19.55], [2.87, -1.52, 20.52], [2.86, 1.02, 20.94], [5.74, -1.79, 21.93], [5.7, 0.74, 22.35], [3.61, 1.92, 23.33], [5.76, 5.89, 2.46], [7.86, 4.71, 3.43], [7.89, 2.18, 3.86], [5.01, 4.99, 4.85], [5.03, 2.45, 5.27], [7.17, 1.27, 6.23], [4.31, 6.68, 6.71], [6.45, 5.49, 7.65], [6.46, 2.94, 8.1], [3.59, 5.74, 9.08], [3.59, 3.2, 9.59], [5.66, 2.06, 10.52], [7.9, 3.49, 10.9], [5.09, 6.24, 11.67], [6.97, 2.56, 12.88], [4.8, 3.8, 13.07], [5.05, 6.27, 14.11], [7.89, 3.48, 14.89], [5.64, 2.06, 15.26], [3.56, 5.75, 16.72], [6.44, 2.95, 17.68], [6.44, 5.49, 18.14], [4.29, 6.68, 19.08], [7.16, 1.27, 19.56], [5.02, 2.45, 20.52], [5.0, 4.99, 20.94], [7.88, 2.18, 21.94], [7.85, 4.71, 22.36], [5.76, 5.89, 23.33], [7.91, 9.87, 2.45], [10.01, 8.69, 3.44], [10.04, 6.16, 3.86], [7.17, 8.96, 4.84], [7.18, 6.42, 5.26], [9.32, 5.24, 6.23], [6.46, 10.65, 6.7], [8.61, 9.47, 7.66], [8.63, 6.92, 8.09], [5.75, 9.73, 9.06], [5.78, 7.2, 9.48], [7.87, 6.02, 10.45], [10.09, 7.45, 10.91], [7.23, 10.24, 11.66], [9.06, 6.56, 12.89], [6.86, 7.82, 12.91], [7.21, 10.24, 14.13], [10.07, 7.45, 14.89], [7.85, 6.02, 15.33], [5.75, 7.2, 16.31], [5.72, 9.73, 16.73], [8.61, 6.92, 17.7], [8.59, 9.47, 18.13], [6.44, 10.65, 19.1], [9.31, 5.24, 19.56], [7.17, 6.42, 20.52], [7.15, 8.96, 20.95], [10.03, 6.16, 21.94], [10.0, 8.69, 22.36], [7.91, 9.87, 23.34], [2.59, 2.46, 12.91]], "top_of_the_easiest_route_A": [[2.23, -1.09, 0.0], [6.46, -0.9, 1.56], [6.46, -0.9, 24.23], [4.38, 2.89, 0.0], [8.61, 3.08, 1.56], [8.61, 3.08, 24.23], [6.52, 6.86, 0.0], [10.75, 7.05, 1.56], [10.75, 7.05, 24.23], [2.42, 1.41, 0.0], [4.62, 0.12, 0.0], [4.27, -2.28, 1.23], [1.44, 0.48, 1.99], [1.44, 0.48, 23.8], [4.27, -2.28, 24.56], [4.56, 5.38, 0.0], [6.77, 4.1, 0.0], [6.42, 1.69, 1.23], [3.59, 4.45, 1.99], [3.59, 4.45, 23.8], [6.42, 1.69, 24.56], [6.71, 9.36, 0.0], [8.92, 8.07, 0.0], [8.56, 5.66, 1.23], [5.74, 8.43, 1.99], [5.74, 8.43, 23.8], [8.56, 5.66, 24.56], [3.58, -0.65, 2.93], [0.73, -0.4, 4.32], [5.03, -0.14, 5.73], [2.17, 0.12, 7.11], [6.51, 0.37, 8.5], [3.53, 0.64, 9.88], [0.66, 0.92, 11.25], [5.01, 1.14, 13.06], [0.59, 0.92, 14.54], [3.56, 0.64, 15.89], [6.42, 0.39, 17.25], [2.13, 0.13, 18.66], [5.0, -0.13, 20.05], [0.71, -0.4, 21.47], [3.57, -0.65, 22.85], [5.73, 3.32, 2.93], [2.88, 3.58, 4.32], [7.18, 3.84, 5.74], [4.32, 4.1, 7.13], [8.61, 4.36, 8.53], [5.76, 4.65, 9.97], [2.94, 4.74, 11.35], [7.08, 5.07, 12.91], [2.83, 4.85, 14.46], [5.71, 4.62, 15.86], [8.56, 4.36, 17.27], [4.28, 4.1, 18.66], [7.15, 3.84, 20.06], [2.86, 3.58, 21.47], [5.72, 3.32, 22.85], [7.88, 7.3, 2.93], [5.03, 7.55, 4.32], [9.33, 7.82, 5.73], [6.48, 8.07, 7.13], [10.78, 8.33, 8.53], [7.94, 8.6, 9.91], [5.2, 8.84, 11.4], [9.29, 8.93, 12.91], [4.99, 8.85, 14.48], [7.85, 8.59, 15.84], [10.72, 8.34, 17.25], [6.43, 8.08, 18.66], [9.3, 7.82, 20.05], [5.01, 7.55, 21.47], [7.86, 7.3, 22.85], [3.62, 1.92, 2.45], [5.72, 0.74, 3.43], [5.75, -1.79, 3.85], [2.88, 1.01, 4.82], [2.89, -1.53, 5.25], [5.04, -2.7, 6.22], [2.18, 2.7, 6.68], [4.33, 1.52, 7.64], [4.35, -1.02, 8.09], [1.45, 1.8, 9.02], [1.49, -0.76, 9.47], [3.67, -1.93, 10.45], [2.99, 2.25, 11.65], [4.89, -1.34, 12.63], [2.84, 2.24, 14.14], [5.69, -0.51, 14.85], [3.54, -1.92, 15.26], [1.44, -0.75, 16.3], [1.39, 1.79, 16.76], [4.28, -1.03, 17.71], [4.27, 1.52, 18.16], [2.13, 2.71, 19.11], [5.0, -2.71, 19.58], [2.86, -1.53, 20.54], [2.85, 1.02, 20.96], [5.73, -1.79, 21.94], [5.7, 0.74, 22.37], [3.61, 1.92, 23.34], [5.77, 5.89, 2.45], [7.86, 4.72, 3.43], [7.9, 2.18, 3.85], [5.03, 4.99, 4.83], [5.04, 2.44, 5.26], [7.18, 1.27, 6.23], [4.33, 6.66, 6.69], [6.46, 5.49, 7.66], [6.46, 2.94, 8.13], [3.58, 5.78, 9.09], [3.65, 3.2, 9.45], [5.74, 1.0, 10.74], [7.91, 3.48, 10.87], [5.01, 6.28, 11.68], [6.89, 2.58, 12.82], [4.7, 3.78, 13.01], [5.03, 6.25, 14.12], [7.84, 3.49, 14.88], [5.68, 2.05, 15.37], [3.57, 3.23, 16.31], [3.54, 5.76, 16.74], [6.43, 2.95, 17.72], [6.42, 5.5, 18.16], [4.28, 6.68, 19.11], [7.14, 1.27, 19.58], [5.01, 2.45, 20.54], [5.0, 4.99, 20.96], [7.88, 2.18, 21.94], [7.85, 4.72, 22.37], [5.76, 5.89, 23.34], [7.92, 9.87, 2.45], [10.01, 8.69, 3.42], [10.05, 6.16, 3.85], [7.17, 8.96, 4.83], [7.19, 6.42, 5.26], [9.33, 5.24, 6.21], [6.47, 10.65, 6.68], [8.63, 9.47, 7.63], [8.62, 6.93, 8.07], [5.76, 9.73, 9.05], [5.79, 7.19, 9.51], [7.88, 6.03, 10.44], [10.07, 7.45, 10.9], [7.29, 10.26, 11.65], [9.09, 6.51, 12.87], [6.92, 7.77, 13.04], [7.17, 10.24, 14.11], [10.01, 7.46, 14.88], [7.81, 6.03, 15.35], [5.72, 7.2, 16.32], [5.7, 9.74, 16.75], [8.58, 6.93, 17.72], [8.57, 9.47, 18.14], [6.43, 10.65, 19.11], [9.29, 5.24, 19.58], [7.16, 6.42, 20.54], [7.14, 8.97, 20.96], [10.02, 6.16, 21.94], [9.99, 8.69, 22.37], [7.91, 9.87, 23.34], [2.61, -0.18, 12.93]]}, "run_times": ["search for forms and paths on the learned potential PET-MAD (161 atoms): 1,603 s on 16 vCPUs (AMD EPYC).", "r²SCAN relaxations of forms, paths and saddles in the DFT code, 7 runs (161 atoms): 11 to 190 s each on one H100.", "force constants on the learned potential PET-MAD, from which DFT's optimiser starts, 5 runs (161 atoms): 50 to 410 s each on 8 vCPUs (AMD EPYC, Intel Xeon).", "search for forms and paths on the learned potential PET-MAD, 8 runs (80 to 161 atoms): 2 to 204 s each on 8 vCPUs (AMD EPYC, Intel Xeon).", "r²SCAN single point, with a search for lower electronic states, in the DFT code, 10 runs (161 to 432 atoms): 33 to 104 s each on one H100.", "PBEsol stresses of the perfect crystal, for its lattice, in the DFT code (3 atoms): 20 s on 16 vCPUs (AMD EPYC).", "PBEsol single point, with a search for lower electronic states, in the DFT code, 6 runs (161 to 432 atoms): 17 to 28 s each on one H100.", "RPBE stresses of the perfect crystal, for its lattice, in the DFT code (3 atoms): 19 s on 16 vCPUs (AMD EPYC).", "RPBE single point, with a search for lower electronic states, in the DFT code, 6 runs (161 to 432 atoms): 18 to 31 s each on one H100.", "r²SCAN single point, with a search for lower electronic states, in the DFT code (162 atoms): 27 s on one H200.", "r²SCAN relaxations of forms, paths and saddles in the DFT code, 3 runs (80 atoms): 186 to 600 s each on 8 vCPUs (AMD EPYC 9755).", "r²SCAN single point, with a search for lower electronic states, in the DFT code, 6 runs (80 to 81 atoms): 231 to 454 s each on 8 vCPUs (AMD EPYC, AMD EPYC 9755).", "PBEsol single point, with a search for lower electronic states, in the DFT code, 4 runs (80 to 81 atoms): 128 to 158 s each on 8 vCPUs (AMD EPYC, AMD EPYC 9755).", "RPBE single point, with a search for lower electronic states, in the DFT code, 4 runs (80 to 81 atoms): 134 to 168 s each on 8 vCPUs (AMD EPYC, AMD EPYC 9755).", "r²SCAN relaxation (80 atoms): 89 s on 8 vCPUs (AMD EPYC 9755).", "rev-vdW-DF2 stresses of the perfect crystal, for its lattice, in the DFT code (3 atoms): 36 s on 16 vCPUs (Intel Xeon).", "rev-vdW-DF2 single point, with a search for lower electronic states, in the DFT code, 2 runs (80 to 81 atoms): 155 to 227 s each on 8 vCPUs (AMD EPYC 9755, Intel Xeon).", "r²SCAN relaxation (431 atoms): 18 s on one H100.", "rev-vdW-DF2 single point, with a search for lower electronic states, in the DFT code, 2 runs (431 to 432 atoms): 26 to 33 s each on one H100."]}